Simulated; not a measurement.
{"formula": "K2BaNp2S7", "space_group": "I4/mmm", "property": "Mössbauer parameters", "of": {"nucleus": "237Np"}, "method": {"name": "r²SCAN+rVV10", "program": "dft", "known_error": "In our tests its isomer shifts missed 6 measured ones by 6 mm/s on average, of a range of 92."}, "notes": ["The parameters are for atoms at rest. They are calculated with harder PAW data than usual. Velocities are for the γ ray of 59.54 keV. The coupling is eQVzz, for the ground level's tabulated quadrupole moment Q of +3886 mb (Stone, IAEA, INDC(NDS)-0833, 2021).", "The isomer shift is against NpAl₂, from the density at the nucleus by a straight line that is fitted to the measured shifts of 6 sites. So few sites, of which only one is in a metal, make the known error itself unsure. The one of Np(VI) was missed by 16 mm/s when it was left out of the fit. We haven't compared this nucleus's calculated couplings with measured ones.", "Spin–orbit coupling is left out, which can move the gradients at and beside Np. In our tests it moved some heavy elements' by next to nothing, and Bi's in Bi₂Se₃ by over half.", "The gradients are those of the magnetic state, whose order, uneven filling of the orbitals or slight distortion can give a site a gradient or an asymmetry that the structure's symmetry forbids.", "The remaining notes are on the crystal's structure and ground state.", "A partly filled 5f shell has several states in r²SCAN, and a calculation can end in one that is up to 0.1 eV per atom above the lowest, with another gap and another ranking of the magnetic orders.", "The ground state's moments on neptunium are the spins alone, without the orbital moments that spin–orbit coupling brings. The real moments on neptunium, and their order, may be quite different, or they may vanish.", "r²SCAN puts the filled 5f levels of neptunium too high and the empty ones too low, so the real gap may be much wider than r²SCAN's.", "r²SCAN+rVV10 can choose the wrong magnetic order, or give one to a crystal that really has none."], "caution": "The crystal's structure or ground state is in some doubt; see the notes after the results.", "values": {"sites": {"Np": {"isomer_shift_mm_per_s": -22, "quadrupole_coupling_mm_per_s": null}}}, "structure": {"cell": {"a": 5.199, "c": 25.598}, "sites": [["K", "4e", 0, 0, 0.1811], ["Ba", "2a", 0, 0, 0], ["Np", "4e", 0, 0, 0.3994], ["S", "2b", 0, 0, 0.5], ["S", "4e", 0, 0, 0.3046], ["S", "8g", 0, 0.5, 0.0911]], "relaxed_in": "r²SCAN+rVV10", "starting_structure": "a calculated one from the Alexandria database"}, "ground_state": {"method": "r²SCAN+rVV10", "program": "dft", "energy_above_hull_meV_per_atom": 133, "magnetic_order": "antiferromagnetic", "kind_of_order_is_decided_in_this_method": false}, "notes_on_the_results": {"notes": ["At Np the calculation gives a quadrupole coupling eQVzz of +28.22 mm/s, from Vzz = +14.4 at 15° to its shortest bond (to S) and η = 0.01, with Vzz in 10²¹ V/m².", "No quadrupole coupling is given as a value, since the f shell may be partly filled, and this calculation can't be relied on for which of its orbitals are filled.", "No hyperfine field is given, since at Np it usually comes mostly from the 5f electrons' orbital moment, which needs spin–orbit coupling.", "The remaining notes are on the crystal's structure and ground state.", "The magnetic order is undecided, since the states that were compared may fill their orbitals differently.", "A distortion to a lower symmetry strains the crystal by up to 0.6% and shifts atoms by up to 0.03 Å, which is averaged out in the structure that is given."]}, "run_times": {"this_property": ["r²SCAN+rVV10 single point with electric field gradients (24 atoms, 60 k-points, spin-polarised, 800 eV cutoff): 16 min on 16 vCPUs (Intel Xeon)."]}}